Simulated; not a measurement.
{"formula": "RhPt4Cu3", "space_group": "I4/mmm", "property": "orbital make-up of the electronic states", "method": {"name": "r²SCAN, with Löwdin's projections of the states", "program": "our DFT code", "known_error": "In our tests on 61 crystals, our DFT code and VASP agreed within 0.05 eV on a centre and 1 point on a share nine times in ten, but another choice of orbitals often changes a share by 10 to 60% of itself, and typically moves a centre by 0.1 eV, or by 0.3 for an early metal's d and 0.7 for a metal's p."}, "notes": ["Our DFT code projects the states on free atoms' orbitals, made orthogonal by Löwdin's method, and our own script averages over energy, so counts and shares are approximate.", "A shell's centre is the mean energy of the middle 80% of its filled states, over all its element's atoms, and its marks are the means around their 10% and 90% points. Its count includes its share of the bonds, so a formally empty shell has one too.", "Energies are from the Fermi level, and states are counted down to −12 eV. A shell may have gaps between its marks, so its centre is a mean and needn't be a level. Weight in a distant band can pull a mark far out, and the centre too.", "Densities of states are of both spins, and are converged to about 5%, except beside narrow peaks and in dips. Those at the Fermi level are averaged over about 0.1 eV, so beside a steep edge they take in its tail.", "The rest of the states lies in shells that aren't named, such as most elements' outer s, or in no orbital, as between the atoms. Most metals' empty p shells aren't projected on, so their neighbours' counts and shares take in part of that weight.", "These states are calculated without spin–orbit coupling, which would split Pt 5d."], "values": {"filled_shells": {"Rh 4d": {"electrons_per_atom": 8.3, "centre_eV": -2.71, "lower_mark_eV": -5.5, "upper_mark_eV": -0.5}, "Pt 5d": {"electrons_per_atom": 9.0, "centre_eV": -3.38, "lower_mark_eV": -5.7, "upper_mark_eV": -0.8}, "Cu 3d": {"electrons_per_atom": 9.7, "centre_eV": -2.37, "lower_mark_eV": -4.3, "upper_mark_eV": -0.9}}, "states_at_the_fermi_level_per_eV_per_atom": 0.58, "mean_states_per_eV_per_atom_in_ranges_from_the_fermi_level": {"−1.5 to 0 eV": 1.47, "−0.3 to 0 eV": 0.85, "0 to 0.3 eV": 0.65, "0 to 1.5 eV": 0.45}, "shares_at_the_fermi_level_percent": {"Pt 5d": 46, "Rh 4d": 21, "Cu 3d": 17, "the rest": 15}, "states_at_the_fermi_level_per_eV_per_atom_of_its_element": {"Rh 4d": 0.99, "Pt 5d": 0.53, "Cu 3d": 0.27}}, "structure": {"cell": {"a": 3.838, "c": 14.938}, "sites": [["Rh", "2a", 0, 0, 0], ["Pt", "8g", 0, 0.5, 0.1265], ["Cu", "2b", 0, 0, 0.5], ["Cu", "4e", 0, 0, 0.25]], "relaxed_in": "r²SCAN", "starting_structure": "a calculated one from the Alexandria database"}, "ground_state": {"method": "r²SCAN", "program": "our DFT code", "energy_above_hull_meV_per_atom": 20, "magnetic_order": "none"}, "notes_on_the_results": {"notes": ["Within 1.5 eV of the Fermi level the density of states, per eV and atom and averaged over about 0.1 eV, is highest (2.09) at −0.65 eV. Within 1.5 eV of the Fermi level it is lowest (0.24) at the upper end of that range."]}, "run_times": {"this_property": ["Our DFT code, r²SCAN single point with density of states (8 atoms, 10×10×10 k-mesh, 18×18×18 k-mesh for the density of states): 28 s on 16 vCPUs (AMD EPYC)."]}}